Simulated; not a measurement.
{"formula": "Pt12AgSn3", "space_group": "P4/mmm", "property": "Bader charges", "method": {"name": "r²SCAN, with Bader's analysis of the density", "program": "our DFT code", "known_error": "In our tests on over 100 crystals, our DFT code's and VASP's mean charges of an element differed by 0.01 e in the median, and by about 0.3 e at most, in perchlorates, where our DFT code's match a calculation with all the electrons."}, "notes": ["Sites are numbered by element in the order of the structure's list, and are given only where an element's atoms differ by 0.05 e or more.", "A Bader charge is not an oxidation state: in a salt it's usually smaller, and in an alloy it also counts how the atoms share the space.", "Our own script averages the atoms' charges, and gives any maximum of the density on a bond between two like atoms of a non-metal or metalloid to those atoms.", "Electrons between the atoms, as in an electride, count as an atom's unless the density has a maximum there.", "The values leave out spin–orbit coupling."], "structure": {"cell": {"a": 4.004, "c": 16.106}, "sites": [["Pt", "1a", 0, 0, 0], ["Pt", "1b", 0, 0, 0.5], ["Pt", "2g", 0, 0, 0.2513], ["Pt", "4i", 0, 0.5, 0.1239], ["Pt", "4i", 0, 0.5, 0.3746], ["Ag", "1c", 0.5, 0.5, 0], ["Sn", "1d", 0.5, 0.5, 0.5], ["Sn", "2h", 0.5, 0.5, 0.2439]], "relaxed_in": "r²SCAN", "starting_structure": "a calculated one from the Alexandria database"}, "values": {"mean_charges_e": {"Pt": -0.34, "Ag": 0.31, "Sn": 1.25}, "charges_of_unlike_sites_e": {"Pt1": -0.12, "Pt2": -0.42, "Pt3": -0.41, "Pt4": -0.29, "Pt5": -0.39}, "mean_basin_volumes_Å3": {"Pt": 17.0, "Ag": 13.6, "Sn": 13.4}}, "ground_state": {"method": "r²SCAN", "program": "our DFT code", "energy_above_hull_meV_per_atom": 21, "magnetic_order": "none"}, "run_times": {"this_property": ["Our DFT code, r²SCAN single point with Bader charges (16 atoms, 864 k-points): 43 s on 16 vCPUs (Intel Xeon)."]}}